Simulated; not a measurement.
{"formula": "C10H14Cl4N4Zn", "space_group": "C2/c", "property": "spin–orbit splittings at the band edges", "method": {"name": "r²SCAN with spin–orbit coupling", "program": "dft", "known_error": "In our tests on 11 semiconductors with no atom heavier than tellurium, r²SCAN's split-off energies were typically 5% under the measured ones (in Carrier and Wei, arXiv:cond-mat/0403409), while its gaps are usually too narrow, and its spin splittings have had only one test against measurement (Sakano et al., arXiv:1205.3005)."}, "notes": ["The bands, and so the gap, were made self-consistent with spin–orbit coupling, with no atom moved.", "The crystal has an inversion, which with time reversal keeps every level twofold, so no band's spins are split.", "Coordinates of k are in the reciprocal axes of the conventional cell.", "The remaining notes are on the crystal's structure and ground state.", "In a crystal of molecules, the gap in r²SCAN+rVV10 was typically 35 to 45% narrower than by G₀W₀ in our tests."], "values": {"r²SCAN_gap_without_the_coupling_eV": 3.22, "r²SCAN_gap_with_the_coupling_eV": 3.22, "valence_top_at": "Γ", "conduction_bottom_at": "zone-boundary point k = (0, 1, 0)", "valence_spin_splitting_meV": 0, "valence_spin_splitting_coefficient_α_eV_Å": 0, "conduction_spin_splitting_meV": 0, "conduction_spin_splitting_coefficient_α_eV_Å": 0}, "structure": {"cell": {"a": 7.987, "b": 14.223, "c": 13.291, "beta": 95.98}, "sites": [["Zn", "4e", 0, 0.0411, 0.25], ["C", "8f", 0.0093, 0.2735, 0.475], ["C", "8f", 0.0125, 0.3299, 0.3915], ["C", "8f", 0.0785, 0.4147, 0.1171], ["C", "8f", 0.0854, 0.3012, 0.9463], ["C", "8f", 0.1672, 0.4404, 0.0393], ["N", "8f", 0.0997, 0.2495, 0.8644], ["N", "8f", 0.1682, 0.3847, 0.9567], ["H", "8f", 0.038, 0.187, 0.8569], ["H", "8f", 0.0781, 0.2079, 0.4822], ["H", "8f", 0.087, 0.3076, 0.3322], ["H", "8f", 0.0804, 0.4601, 0.1824], ["H", "8f", 0.1617, 0.2745, 0.807], ["H", "8f", 0.2342, 0.4084, 0.8999], ["H", "8f", 0.2399, 0.5044, 0.0377], ["Cl", "8f", 0.1021, 0.0511, 0.6312], ["Cl", "8f", 0.223, 0.1325, 0.3053]], "relaxed_in": "r²SCAN+rVV10", "starting_structure": "a measured one from the Crystallography Open Database"}, "ground_state": {"method": "r²SCAN+rVV10", "program": "dft", "energy_above_hull_meV_per_atom": 166, "magnetic_order": "none"}, "notes_on_the_results": {"notes": ["Without the coupling, neither edge is a threefold level that lies clear of the other bands, so no split-off energy is given.", "The remaining notes are on the crystal's structure and ground state.", "Its volume ends 9% smaller than in the measured structure from which it began. The calculation leaves out thermal and zero-point expansion."]}, "run_times": {"this_property": ["r²SCAN single point, 2 runs (66 atoms): 9 s (18 k-points) and 25 s (60 k-points) on 16 vCPUs (Intel Xeon).", "r²SCAN single point with band energies, 3 runs (66 atoms, 18 k-points): from 12 s (bands at 26 k-points) to 38 s (bands at 63 k-points) on 16 vCPUs, summing to 69 s.", "r²SCAN+SOC single point with band energies (66 atoms, 18 k-points, with a search for the band edges over many further k-points): 21 s on 16 vCPUs (Intel Xeon).", "Together these used 33 vCPU-minutes."]}}